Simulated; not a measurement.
{"material": "amorphous La₂O₃", "defect": "Yb in place of La", "method": "These results are calculated by density functional theory, in the hybrid HSE06 unless a key names another functional. The film is modelled by 6 periodic cells, with no surface, which were chosen from 9 for a low energy and a wide gap. First the learned potential PET-MAD-S 1.6 quenched them from the melt at about 400 K/ps, with springs to keep hot anions from pairing. r²SCAN then aged each by keeping whichever of over 100 local disturbances lowered it, and r²SCAN+rVV10 relaxed it to zero stress. Plain r²SCAN then relaxed its atoms once more. Each site is a random La atom of a cell. The film only relaxes about the defect, and isn't melted or annealed with it, so an impurity that was there during growth may be bonded otherwise. Our plane-wave PAW DFT code relaxed each charge at fixed volume and spin, first in r²SCAN (500 eV) from distorted starts and from the neighbouring charges' structures, and then in HSE06 (450 eV) from the best of those, at Γ. Spin–orbit coupling and zero-point motion are left out. Charged cells have Kumagai and Oba's correction, and vertical levels that of Gake et al., both in our own code, with the film's dielectric constants from perturbation theory in r²SCAN, at Γ in one to three of its cells.", "known_error": "In our tests, mostly on vacancies, H and main-group guests in oxides and nitrides, a site's thermodynamic level in HSE06 moved by 0.05 eV in VASP at the same structures (root mean square), by 0.2 in a cell four times as large, and by 0.2 with 60% more starts, which moved a mean of six sites by 0.1. Most hardly moved, and a few by 1 eV or more. Those starts moved HSE06's vertical levels by 0.4 eV, and formation energies in both HSE06 and r²SCAN by 0.2, apart from two sites in Si₃N₄. Where we compared them, HSE06's gaps of such cells lay from about 1.5 eV under measured ones (SiO₂ and AlN) to about 1 over (Nb₂O₅), so whether a level near an edge is in a real film's gap isn't settled.", "check_against_measurements": "In HSE06, eleven vertical levels in amorphous oxides were 0.9 eV from measured absorption, photoemission and detrapping energies (root mean square), which misses our bar of 0.6, though an absorption also has the attraction that these leave out. The error in a change was 1.2 eV, against 2.1 for predicting none. HSE06's thermodynamic levels in two silicate glasses failed against redox potentials in melts: under 80% of pairs were in order, and changes were worse than predicting none. A melt compensates each charge and these cells don't, and the errors follow the defect's charge, by about 1 eV for each unit.", "warnings": ["Where a relaxed state has an unpaired hole on the film's anions, its spin was only tried parallel to the 4f shell's."], "definitions": "A level is the Fermi level at which two relaxed charges are equal in energy, whatever barrier lies between them. A vertical level keeps the atoms of its first charge, and has no attraction between electron and hole. Each method's edges are its own highest filled and lowest empty levels of the same cell with nothing added. They can be tail states, and they and the film's own traps can lie on the miscoordinated atoms that a fast quench leaves. U is the level at which a charge gains an electron less that at which it loses one. It is given only at sites where every carrier is on or beside the defect, and the spin on the Yb changes in both steps with no bond between anions made or broken, so its mean needn't be the difference of the mean levels. A carrier counts as spread if under about half of it lies in a sphere of 15 atoms' volume. So small a cell can't hold a shallow, hydrogen-like state. A state with no unpaired electron is spin-restricted. Each method has its own state of each charge, which is the lowest that it found, except that one with a spread carrier has to be 0.7 eV lower to count, and one with a carrier trapped elsewhere 0.5 eV. Charges that weren't tried can be lower, as the film itself can trap further carriers. A bond is any contact within 0.45 Å of the covalent radii's sum that no third atom bridges at over 80°. Formation energies have the Fermi level at the method's own valence edge, and exchange atoms with fcc Yb and double hcp La. They leave out what the glass itself gained, where undoing the defect shows a gain. If the Yb held all the change, its formal valence would be the charge plus 3. An atom's spin or share is that in its Voronoi cell.", "charges_tried": ["+1", "0", "−1"], "site": "2 of 6", "place_angstrom": [11.91, 8.24, 10.0], "bonds_of_the_La_that_was_there_in_r2scan": "O at 2.38, O at 2.42, O at 2.43, O at 2.49, O at 2.49, O at 2.56, O at 2.57 Å", "the_host_cells_atoms_by_number_of_bonds_in_r2scan": {"La": {"5": 3, "6": 22, "7": 17}, "O": {"3": 2, "4": 45, "5": 16}}, "structure_before_relaxing_made_from_the_r2scan_host": {"lattice_angstrom": [[12.335, 0.01, 0.877], [-0.002, 11.913, -0.196], [0.878, -0.191, 12.396]], "positions_angstrom": {"La1": [11.72, 5.11, 2.46], "La2": [-0.55, 11.29, 6.89], "La3": [0.9, 1.71, 1.1], "La4": [2.47, 1.95, 6.88], "La5": [9.35, 4.81, 5.57], "La6": [5.28, 7.83, 4.28], "La7": [2.35, 6.82, 10.93], "La8": [1.89, 8.21, 2.51], "La9": [5.73, 7.85, 12.79], "La10": [8.53, 6.84, 8.87], "La11": [2.26, 8.27, 6.53], "La12": [7.99, 1.18, 5.45], "La13": [11.58, 1.24, 11.37], "La14": [8.39, 9.95, 6.96], "La15": [6.01, 4.24, 5.28], "La16": [12.45, 4.73, 8.74], "La17": [10.78, 10.87, 4.15], "La18": [6.68, 4.96, 1.93], "La19": [8.9, 7.6, 3.57], "La20": [12.09, 2.6, 5.4], "La21": [7.6, 1.67, 12.26], "La22": [9.28, 2.29, 2.24], "La23": [8.81, 10.61, 10.52], "La24": [4.78, 1.64, 3.23], "La25": [5.71, 0.94, 9.25], "La26": [4.99, 11.0, 5.89], "La27": [4.18, 5.23, 8.03], "La28": [11.47, 10.15, 0.89], "La29": [1.86, 11.37, 3.78], "La30": [7.36, 10.86, 2.18], "La31": [6.46, 4.61, 10.71], "La32": [4.02, 11.33, 0.02], "La33": [5.31, 8.68, 8.92], "La34": [8.42, 8.11, 0.33], "La35": [2.36, 10.85, 9.66], "La36": [3.16, 4.82, 1.18], "La37": [2.68, 2.66, 10.33], "La38": [10.42, 4.86, 11.69], "La39": [9.26, 2.66, 8.71], "La40": [11.43, 7.8, 6.16], "La41": [2.6, 4.99, 4.57], "O42": [13.7, 0.99, 9.83], "O43": [10.68, 9.62, 11.58], "O44": [9.04, 0.3, 3.48], "O45": [5.75, 0.48, 1.49], "O46": [4.12, 3.51, 6.28], "O47": [9.9, 0.02, 6.37], "O48": [3.83, 12.54, 10.68], "O49": [4.22, 10.81, 8.15], "O50": [10.41, 9.34, 8.23], "O51": [6.82, 8.51, 2.63], "O52": [7.16, 2.91, 3.63], "O53": [9.44, 6.22, 1.58], "O54": [1.07, 9.84, 7.94], "O55": [4.53, 5.93, 11.65], "O56": [6.68, -0.18, 10.95], "O57": [13.6, 3.72, 6.82], "O58": [6.92, 11.98, 7.09], "O59": [12.28, 0.83, 3.84], "O60": [8.77, 4.7, 9.81], "O61": [4.46, 9.42, 14.0], "O62": [2.85, 0.79, 2.04], "O63": [1.49, 7.08, 4.57], "O64": [8.97, 3.46, 13.06], "O65": [13.6, 8.9, 11.7], "O66": [9.36, 6.72, 6.78], "O67": [0.82, 0.82, 5.74], "O68": [2.44, 3.52, 12.39], "O69": [7.61, 9.08, 9.07], "O70": [3.99, 6.8, 2.36], "O71": [4.2, 6.32, 5.82], "O72": [7.81, 3.28, 6.62], "O73": [9.55, 9.46, 2.18], "O74": [2.21, 4.11, 8.59], "O75": [9.97, 7.04, 10.69], "O76": [10.15, 0.45, 9.63], "O77": [0.04, 12.14, -0.8], "O78": [4.74, 3.26, 9.47], "O79": [6.17, 6.3, 8.95], "O80": [8.75, 0.69, 0.34], "O81": [6.63, 6.41, 0.06], "O82": [4.5, 4.07, 3.35], "O83": [7.11, 6.02, 4.21], "O84": [11.06, 3.02, 0.91], "O85": [7.36, 2.37, 10.06], "O86": [0.24, 6.95, 7.19], "O87": [5.2, 3.7, 0.49], "O88": [6.73, 9.67, 0.01], "O89": [1.15, 6.62, 0.94], "O90": [3.41, 9.48, 4.81], "O91": [10.41, 3.51, 3.92], "O92": [3.61, 9.33, -1.38], "O93": [6.29, -0.03, 4.3], "O94": [11.18, 3.22, 10.17], "O95": [3.25, 7.37, 8.6], "O96": [12.62, 5.98, 11.01], "O97": [12.51, -1.95, 6.03], "O98": [9.59, 9.13, 5.15], "O99": [1.11, 3.88, 2.87], "O100": [6.24, 9.04, 6.2], "O101": [10.73, 3.74, 7.1], "O102": [12.7, 9.93, 2.89], "O103": [10.87, 6.38, 4.28], "O104": [3.54, 0.73, 5.07], "Yb105": [11.91, 8.24, 10.0]}}, "gap_in_hse06_ev": 4.82, "gap_in_r2scan_ev": 3.8, "levels": [{"charges": "+1/0", "above_valence_edge_in_hse06_ev": 0.43, "below_conduction_edge_in_hse06_ev": 4.39, "above_valence_edge_in_r2scan_ev": 0.14, "notes_on_hse06": ["Here the spin changes on the atoms beside the Yb, and hardly on the Yb itself."]}, {"charges": "0/−1", "above_valence_edge_in_hse06_ev": 4.41, "below_conduction_edge_in_hse06_ev": 0.41, "above_valence_edge_in_r2scan_ev": 3.05}], "vertical_levels": [{"from_charge": "+1", "to_charge": "0", "above_valence_edge_in_hse06_ev": 1.92, "below_conduction_edge_in_hse06_ev": 2.9}, {"from_charge": "0", "to_charge": "−1", "above_valence_edge_in_hse06_ev": 5.45, "below_conduction_edge_in_hse06_ev": -0.63, "notes_on_hse06": ["Here it lies within the conduction band."]}, {"from_charge": "−1", "to_charge": "0", "above_valence_edge_in_hse06_ev": 3.2, "below_conduction_edge_in_hse06_ev": 1.62}], "states_in_hse06": [{"charge": "+1", "unpaired_electrons": 2, "carriers": "on or beside the defect", "lowest_of_the_charges_tried_at_fermi_levels": "below 0.43 eV", "formation_energy_in_r2scan_ev": 0.25, "correction_included_in_hse06_ev": 0.06, "bonds_of_the_added_Yb": "O at 2.20, O at 2.22, O at 2.23, O at 2.25, O at 2.25, O at 2.39 Å", "atoms_with_most_spin": [{"atom": "Yb105", "spin": 0.98}, {"atom": "O50", "spin": 0.62, "from_the_added_atom_angstrom": 2.4, "bonds": "Yb at 2.39, La at 2.53, La at 2.72, La at 2.90, La at 2.96, La at 3.14 Å"}, {"atom": "O69", "spin": 0.35, "from_the_added_atom_angstrom": 4.1, "bonds": "La at 2.39, La at 2.45, La at 2.46, La at 2.53 Å"}], "other_minima": [{"uncorrected_energy_over_this_in_hse06_ev": -0.33, "unpaired_electrons": 2, "carriers": "some trapped elsewhere in the film"}, {"uncorrected_energy_over_this_in_hse06_ev": 0.07, "unpaired_electrons": 2}], "unpaired_electrons_tried_in_either_method": [2], "starts": {"HSE06": 4, "r²SCAN": 15}, "largest_force_ev_per_angstrom": 0.037, "relaxed_positions_of_atoms_that_moved_over_0.15_angstrom": {"La1": [11.87, 5.08, 2.42], "La2": [-0.63, 11.43, 6.8], "La3": [0.9, 1.52, 1.0], "La7": [2.16, 6.53, 11.07], "La10": [8.68, 6.82, 8.93], "La11": [2.1, 8.49, 6.58], "La18": [6.82, 5.05, 1.92], "La23": [8.84, 10.77, 10.6], "La27": [4.16, 5.38, 8.07], "La28": [11.52, 9.9, 0.83], "La37": [2.64, 2.84, 10.37], "La38": [10.49, 4.79, 11.81], "O42": [13.8, 1.16, 9.89], "O46": [4.1, 3.52, 6.46], "O49": [4.1, 11.07, 8.06], "O50": [10.16, 9.33, 8.46], "O51": [6.82, 8.61, 2.8], "O53": [8.97, 6.22, 1.63], "O54": [0.79, 9.99, 8.05], "O57": [13.63, 3.74, 7.03], "O63": [1.49, 7.08, 4.73], "O65": [13.42, 8.59, 11.5], "O66": [9.56, 6.56, 6.91], "O68": [2.53, 3.38, 12.55], "O69": [7.87, 9.14, 9.04], "O71": [4.43, 6.15, 5.76], "O74": [2.08, 4.84, 9.11], "O75": [10.38, 6.93, 10.63], "O77": [0.02, 11.9, -0.86], "O84": [11.15, 2.68, 0.92], "O86": [0.14, 7.12, 7.42], "O89": [1.34, 6.57, 1.12], "O92": [3.7, 9.47, -1.48], "O95": [3.45, 7.66, 8.29], "O96": [12.56, 5.53, 12.54], "O99": [1.18, 3.96, 3.03], "Yb105": [11.82, 8.49, 9.96]}}, {"charge": "0", "unpaired_electrons": 1, "carriers": "on or beside the defect", "lowest_of_the_charges_tried_at_fermi_levels": "above 0.43 eV and below 4.41 eV", "formation_energy_in_r2scan_ev": 0.4, "bonds_of_the_added_Yb": "O at 2.22, O at 2.24, O at 2.25, O at 2.26, O at 2.29, O at 2.31 Å", "atoms_with_most_spin": [{"atom": "Yb105", "spin": 0.98}], "other_minima": [{"uncorrected_energy_over_this_in_hse06_ev": 0.28, "unpaired_electrons": 1}], "unpaired_electrons_tried_in_either_method": [1], "starts": {"HSE06": 3, "r²SCAN": 14}, "largest_force_ev_per_angstrom": 0.026, "relaxed_positions_of_atoms_that_moved_over_0.15_angstrom": {"La3": [0.88, 1.49, 0.98], "La7": [2.14, 6.54, 11.04], "La11": [2.15, 8.43, 6.58], "La18": [6.81, 5.05, 1.91], "La28": [11.48, 9.89, 0.77], "La34": [8.41, 8.07, 0.17], "La37": [2.62, 2.82, 10.38], "O42": [13.8, 1.15, 9.89], "O43": [10.65, 9.63, 11.39], "O46": [4.1, 3.5, 6.45], "O49": [4.14, 11.04, 8.09], "O51": [6.8, 8.6, 2.77], "O53": [8.95, 6.23, 1.61], "O54": [0.92, 9.96, 8.0], "O57": [13.63, 3.72, 7.03], "O65": [13.4, 8.59, 11.46], "O66": [9.46, 6.62, 6.88], "O68": [2.51, 3.36, 12.56], "O71": [4.4, 6.15, 5.76], "O73": [9.52, 9.38, 2.03], "O74": [2.07, 4.81, 9.13], "O75": [10.36, 6.94, 10.59], "O77": [0.0, 11.89, -0.89], "O84": [11.15, 2.64, 0.92], "O86": [0.17, 7.06, 7.4], "O89": [1.31, 6.58, 1.11], "O92": [3.64, 9.47, -1.44], "O95": [3.41, 7.58, 8.32], "O96": [12.54, 5.52, 12.53], "O99": [1.15, 3.97, 3.04], "Yb105": [11.77, 8.51, 9.83]}}, {"charge": "−1", "unpaired_electrons": 0, "carriers": "on or beside the defect", "lowest_of_the_charges_tried_at_fermi_levels": "above 4.41 eV", "formation_energy_in_r2scan_ev": 3.44, "correction_included_in_hse06_ev": 0.08, "bonds_of_the_added_Yb": "O at 2.34, O at 2.35, O at 2.37, O at 2.41, O at 2.44, O at 2.45 Å", "other_minima": [{"uncorrected_energy_over_this_in_hse06_ev": 0.24, "unpaired_electrons": 0}], "unpaired_electrons_tried_in_either_method": [0], "starts": {"HSE06": 2, "r²SCAN": 14}, "largest_force_ev_per_angstrom": 0.038, "relaxed_positions_of_atoms_that_moved_over_0.15_angstrom": {"La3": [0.89, 1.5, 0.99], "La7": [2.15, 6.58, 11.04], "La11": [2.16, 8.4, 6.59], "La18": [6.81, 5.05, 1.92], "La28": [11.48, 9.92, 0.76], "La37": [2.63, 2.82, 10.38], "O42": [13.81, 1.18, 9.88], "O46": [4.1, 3.49, 6.47], "O49": [4.21, 11.0, 8.14], "O50": [10.44, 9.37, 8.08], "O51": [6.79, 8.58, 2.77], "O53": [8.96, 6.21, 1.63], "O54": [1.04, 10.02, 7.92], "O57": [13.63, 3.71, 7.01], "O65": [13.56, 8.69, 11.55], "O66": [9.46, 6.61, 6.88], "O68": [2.51, 3.36, 12.56], "O71": [4.37, 6.16, 5.78], "O74": [2.08, 4.79, 9.13], "O75": [10.27, 6.9, 10.66], "O77": [0.0, 11.92, -0.89], "O82": [4.39, 3.98, 3.44], "O84": [11.14, 2.68, 0.92], "O89": [1.32, 6.57, 1.11], "O95": [3.41, 7.57, 8.36], "O96": [12.55, 5.56, 12.52], "O99": [1.14, 3.97, 3.03], "Yb105": [11.81, 8.49, 9.85]}}]}